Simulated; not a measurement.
{"material": "amorphous SiO₂/largely crystalline HfO₂ with an oxide layer of 75% Sm and 25% Al", "family": "dipole layers between amorphous silica and largely crystalline hafnia", "design": {"dopant": "Sm", "codopant": "Al", "share": 25}, "added_cations_1e14_per_cm2": {"Al": 1.81, "Sm": 5.44}, "method": "Learned potentials made this structure. NEP89 quenched the two films, and PET-MAD relaxed them, and then, with every mass set to 25 u, melted the middle of the stack at 5000 K, held it at 3200 K for 4.5 ps, cooled it to 1400 K in 9 ps and then to 100 K, and relaxed it. r²SCAN in our DFT code at 500 eV (PAW, Γ point, dipole correction) then relaxed it for up to 12 steps, towards 0.12 eV/Å. Atoms tagged 0 stayed where the potentials put them, and those tagged 2 moved as one body. The undoped stacks' and crystalline oxides' values were calculated beforehand in our DFT code, with the same PAW files. A threshold shift is the vacuum step of a blank, which is the same stack with a layer of HfO₂, less this stack's. The learned potential is poor for open 4f shells, so it melted Y in place of Sm, and only the DFT relaxation tells the two apart. There Sm is trivalent, with its 4f electrons held in the core, so their levels are left out of the gap.", "check_against_measurements": {"summary": "This method missed its check against measured shifts twice. At first, against the stack with no layer, only three of La, Al, Y, Mg and Sc had the right sign, where four were asked. The blank was brought in after that, and Ti, Ta, Sr and three lanthanides were tried, the last with Y standing in for them in the melt. Differences between layers were then 0.32 V off (root mean square), where 0.25 was allowed and predicting no change gives 0.44. Against the blank, ten of the 11 shifts were too negative, and two of the three measured as positive weren't reproduced. The most negative shift was about twice the largest reported for it, and for the four new elements with negative measured shifts, differences were no better than predicting none. So the check supports a large change's direction, and not its size. Most measured doses are unknown, and two values are inferred from abstracts. The other elements, and the gap, thickness and energy, are unchecked.", "properties": {"threshold shift": {"bar": "missed, with differences between layers 0.32 V off, where 0.25 was allowed and predicting no change gives 0.44, and two of three measured positive shifts not reproduced", "least_change_taken_as_resolved": "0.75 V"}}}, "limits": "There is no silicon channel, gate metal or fixed charge, and the layer was put at the interface by hand. The potentials have no explicit long-range electrostatics. PET-MAD's energies favour large dipoles more than r²SCAN's do, so it probably exaggerates differences between layers. The slab's free faces can set its gap. The melt's height is fixed by an assumed volume for each oxide, which the added thickness mostly repeats.", "caution": "Some of these results are doubtful; see the notes after them.", "zero_of_the_shifts": "The blank only adds HfO₂ to HfO₂, which should shift nothing, yet its vacuum step lies 0.26 ± 0.05 V from that of the stack with no layer, for an unknown cause. So the zero of these shifts is unsure by about that much, and those from the blank were mostly more negative than the measured ones.", "cells": 128, "threshold_shift_V": {"mean": -0.41, "standard_error": 0.08}, "added_thickness_angstrom": {"mean": 2.589, "standard_error": 0.02}, "slab_gap_r2SCAN_plus_HSE06_opening_eV": {"mean": 4.952, "standard_error": 0.048}, "energy_per_cation_from_crystalline_oxide_eV": {"mean": -0.105, "standard_error": 0.03}, "single_cells_shifts_V": [0.4, -1.5, -1.22, -0.78, -0.19, -0.22, -1.55, -1.91, -1.15, -0.7, -0.98, 0.52, -0.53, -0.34, -0.01, -0.92, -1.51, -0.12, 0.49, -0.19, -1.22, -0.84, 0.47, 0.91, -1.29, 0.16, 0.55, 0.25, -0.49, 0.37, 0.1, -0.38, -0.6, 0.57, -0.47, -1.62, -0.01, 0.79, 0.28, 0.03, -0.97, -0.26, 0.15, -0.23, -1.49, 0.04, -1.25, 0.06, 0.87, 2.69, -0.19, -1.07, -0.42, -0.18, 1.36, -0.4, -0.8, -2.19, -0.34, -0.62, -2.22, 0.29, 2.83, -0.21, -0.54, 0.34, -1.31, -0.38, -3.19, 0.62, -2.22, -0.34, 0.44, 1.58, -0.54, -0.91, -0.56, -0.74, -0.36, -1.84, -1.11, -0.1, -0.09, -0.63, -1.07, -1.09, -0.95, 0.63, -0.92, -1.7, -0.11, -0.86, 0.4, 0.36, 0.63, -2.47, -0.15, -0.4, -0.49, -0.78, -1.15, -1.94, -0.06, -0.43, 0.05, -1.35, -1.68, -0.27, -0.76, -1.23, -0.64, -0.53, -0.22, 0.03, 0.3, -0.7, -0.8, 0.2, -0.21, 0.46, -0.27, 0.36, -1.69, -0.34, -0.97, 0.25, 0.83, 0.55], "report": "Means over 128 cells, each ± its standard error. Learned potentials melted, quenched and relaxed them, and r²SCAN relaxed their middles further.\nThreshold shift from the blank: −0.41 ± 0.08 V. Single cells scatter by 0.91 V, with quartiles of −0.95, −0.37 and +0.15 V.\nThat is a dipole of −0.15 ± 0.03 D for each added cation, counted positive where the hafnia's side is positive.\nFrom the stack with no layer, the shift would be −0.15 ± 0.09 V. The check against measurements didn't settle which zero is better.\nFormal ionic charges on the same atoms, with no electronic screening, would give −0.61 ± 0.33 V from the blank.\nIn 4 of the cells, HSE06 at fixed atoms moves the shift by −0.01 ± 0.03 V. That isn't included.\nMeasured with Al alone, in other stacks: +40 mV for each 10¹⁴/cm² (Suarez-Segovia et al., IEEE Electron Device Letters), and +0.12 V for 0.56 nm of its oxide (Zheng et al., IEEE Transactions on Electron Devices, 2022).\nNo measured shift was compared for Sm.\nAl: effective coordination number 4.2, with Al–O bonds of 1.79 Å. Of its oxygens, 37% also bind Si and 53% Hf. Its depths have a standard deviation of 2.0 Å.\nSm: effective coordination number 5.3, with Sm–O bonds of 2.33 Å. Of its oxygens, 43% also bind Si and 60% Hf. Its depths have a standard deviation of 1.9 Å.\nAgainst the stack with no layer, Si–O–Si bridges change by −2.2 ± 0.2 a cell, and oxygens on just one Si by +4.6 ± 0.4. Against the blank, whose HfO₂ itself opens about two bridges, they change by −0.2 ± 0.2 and +0.5 ± 0.4.\nThickness added to the stack with no layer: +2.59 ± 0.02 Å. The melt was held 2.61 Å taller, by an assumed 36.0 Å³ for each added cation with its oxygen, so this thickness mostly repeats an input.\nGap of the whole slab: 4.95 ± 0.05 eV, against 5.09 in the blank. It is r²SCAN's mean of 3.94 eV, plus the 1.01 eV that HSE06 adds in 4 of the cells.\nIn r²SCAN the highest filled state lies 95% on O, with 27% in the two unmelted outer layers. In r²SCAN the lowest empty state lies 46% on O, 43% on Hf, 6% on Sm, with 61% in the two unmelted outer layers. A state's shares are as our DFT code divides it among the atoms, and another division would give other shares.\nEnergy to take in a cation from Al₂O₃ (space group 167, relaxed in r²SCAN in VASP) and Sm₂O₃ (space group 206, relaxed in r²SCAN in VASP): −0.10 ± 0.03 eV. It includes what the fast quench leaves in the glass.\nThe learned potential is poor for open 4f shells, so it melted Y in place of Sm, and only the DFT relaxation tells the two apart. There Sm is trivalent, with its 4f electrons held in the core, so their levels are left out of the gap.\nr²SCAN's root mean square force on the melted atoms was 0.51 eV/Å before it relaxed them. The largest force left in a cell has a median of 0.12 eV/Å, and is at most 1.97.", "notes_on_the_results": {"known_limit": "Where our DFT code holds a lanthanide's 4f shell in the core, it uses pslibrary's PAW files with an added f projector. That projector was set by agreement with VASP, so a repeat in VASP isn't wholly independent. "}, "run_times": ["melt and quench of 2 cells with the learned potential PET-MAD, 64 runs (164 atoms): 2,030 to 4,439 s each on 4 vCPUs (AMD EPYC, Intel Xeon).", "r²SCAN relaxation in our DFT code, 128 runs (164 atoms): 111 to 1,265 s each on 16 vCPUs (AMD EPYC, Intel Xeon).", "HSE06 single point in our DFT code, 4 runs (164 atoms): 467 to 897 s each on 16 vCPUs (AMD EPYC, Intel Xeon)."]}